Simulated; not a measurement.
{"formula": "Sc6SbAs2Se3", "space_group": "C2/m", "property": "orbital make-up of the electronic states", "method": {"name": "r²SCAN, with Löwdin's projections of the states", "program": "our DFT code", "known_error": "In our tests on 61 crystals, our DFT code and VASP agreed within 0.05 eV on a centre and 1 point on a share nine times in ten, but another choice of orbitals often changes a share by 10 to 60% of itself, and typically moves a centre by 0.1 eV, or by 0.3 for an early metal's d and 0.7 for a metal's p."}, "notes": ["Our DFT code projects the states on free atoms' orbitals, made orthogonal by Löwdin's method, and our own script averages over energy, so counts and shares are approximate.", "A shell's centre is the mean energy of the middle 80% of its filled states, over all its element's atoms, and its marks are the means around their 10% and 90% points. Its count includes its share of the bonds, so a formally empty shell has one too.", "Energies are from the Fermi level, and states are counted down to −17 eV. A shell may have gaps between its marks, so its centre is a mean and needn't be a level. Weight in a distant band can pull a mark far out, and the centre too.", "Densities of states are of both spins, and are converged to about 5%, except beside narrow peaks and in dips. Those at the Fermi level are averaged over about 0.1 eV, so beside a steep edge they take in its tail.", "The rest of the states lies in shells that aren't named, such as most elements' outer s, or in no orbital, as between the atoms. Most metals' empty p shells aren't projected on, so their neighbours' counts and shares take in part of that weight.", "The d shell of Sc is wide enough to take in part of the neighbours' states, so its weight in the filled states and at the Fermi level can be too high.", "These states are calculated without spin–orbit coupling, which would split Sb 5p and Se 4p."], "structure": {"cell": {"a": 17.093, "b": 3.909, "c": 7.872, "beta": 103.22}, "sites": [["Sc", "4i", 0.1715, 0, 0.5763], ["Sc", "4i", 0.1719, 0, 0.1014], ["Sc", "4i", 0.4949, 0, 0.7363], ["Sb", "2a", 0, 0, 0], ["As", "4i", 0.3328, 0, 0.6643], ["Se", "2c", 0, 0, 0.5], ["Se", "4i", 0.3353, 0, 0.1664]], "relaxed_in": "r²SCAN", "starting_structure": "a calculated one from the Alexandria database"}, "values": {"filled_shells": {"Sc 3d": {"electrons_per_atom": 1.9, "centre_eV": -3.16, "lower_mark_eV": null, "upper_mark_eV": -0.3}, "Sb 5s": {"electrons_per_atom": 1.6, "centre_eV": -10.12, "lower_mark_eV": -10.4, "upper_mark_eV": -8.6}, "Sb 5p": {"electrons_per_atom": 4.0, "centre_eV": -3.08, "lower_mark_eV": -5.3, "upper_mark_eV": -1.9}, "As 4s": {"electrons_per_atom": 1.6, "centre_eV": -11.69, "lower_mark_eV": -12.1, "upper_mark_eV": -10.8}, "As 4p": {"electrons_per_atom": 4.1, "centre_eV": -3.53, "lower_mark_eV": -5.3, "upper_mark_eV": -2.5}, "Se 4p": {"electrons_per_atom": 4.8, "centre_eV": -4.91, "lower_mark_eV": -6.1, "upper_mark_eV": -3.4}}, "states_at_the_fermi_level_per_eV_per_atom": 0.41, "mean_states_per_eV_per_atom_in_ranges_from_the_fermi_level": {"−1.5 to 0 eV": 0.18, "−0.3 to 0 eV": 0.36, "0 to 0.3 eV": 0.46, "0 to 1.5 eV": 1.01}, "shares_at_the_fermi_level_percent": {"Sc 3d": 87, "Se 4p": 4, "Sb 5p": 2, "As 4p": 2, "the rest": 6}, "states_at_the_fermi_level_per_eV_per_atom_of_its_element": {"Sc 3d": 0.72, "Sb 5s": 0.004, "Sb 5p": 0.1, "As 4s": 0.003, "As 4p": 0.046, "Se 4p": 0.062}}, "ground_state": {"method": "r²SCAN", "program": "our DFT code", "energy_above_hull_meV_per_atom": 28, "magnetic_order": "none"}, "notes_on_the_results": {"notes": ["Part of Sc 3d lies far down, among the s bands, which pull its lower mark down to −8.0 eV, so that isn't given as a value.", "Within 1.5 eV of the Fermi level the density of states, per eV and atom and averaged over about 0.1 eV, is highest (2.11) at the upper end of that range. Within 1.5 eV of the Fermi level it is lowest (0.064) at −1.30 eV."]}, "run_times": {"this_property": ["Our DFT code, r²SCAN single point with density of states (12 atoms, 405 k-points, 2,601-point k-mesh for the density of states): 97 s on 16 vCPUs (AMD EPYC)."]}}